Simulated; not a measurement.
{"formula": "Ag2Ga2SeS3", "space_group": "C2", "property": "dielectric response", "method": {"name": "r²SCAN perturbation theory, at 0 K", "program": "dft", "known_error": "In our tests against measurements, in r²SCAN, electronic permittivities over 5, in transition metals' compounds, were typically 16% too high (12 crystals), and static ones under 20 in those compounds were 13% off (10, mostly measured at room temperature)."}, "notes": ["In our tests on crystals that have gaps under 1.5 eV and no Pb or Bi, the electronic permittivity was up to 40% off.", "The indices and the reflectance, at normal incidence, hold well below the gap and above the vibrations, and the polarisability is by Clausius and Mossotti's relation. A single permittivity is a mean over directions, and the single index and the reflectance follow from the mean electronic permittivity. The principal indices are listed lowest first, and the birefringence is their spread.", "Tensors have x along a and y in the plane of a and b, and a Born tensor is that of the atom at its site's listed position, with a row for each direction of the field. An element's sites are numbered in the structure's order.", "The listed frequencies are harmonic, at Γ and transverse, with each degenerate set given once. Stability away from Γ wasn't calculated.", "The static permittivity is for a cell that keeps its shape, so it leaves out any part from a piezoelectric strain.", "The remaining notes are on the crystal's structure and ground state.", "r²SCAN puts Cu's and Ag's filled d levels too high, so such a compound's gap is typically 0.6 to 1.1 eV too narrow, and can close."], "structure": {"cell": {"a": 11.988, "b": 5.764, "c": 5.876, "beta": 118.56}, "sites": [["Ag", "4c", 0.1349, 0, 0.871], ["Ga", "4c", 0.1261, 0.4826, 0.3805], ["Se", "2a", 0, 0.7102, 0], ["S", "2b", 0, 0.2735, 0.5], ["S", "4c", 0.2489, 0.2325, 0.2919]], "relaxed_in": "r²SCAN", "starting_structure": "a calculated one from the Materials Project"}, "values": {"static_permittivity": 9.46, "electronic_permittivity": 6.59, "ionic_permittivity": 2.87, "refractive_index": 2.57, "principal_refractive_indices": [2.524, 2.574, 2.601], "birefringence": 0.077, "reflectance_below_the_gap": 0.193, "electronic_polarisability_Å3_per_formula_unit": 27.7, "static_permittivity_tensor": [[9.39, 0, 0.09], [0, 9.45, 0], [0.09, 0, 9.53]], "electronic_permittivity_tensor": [[6.38, 0, -0.06], [0, 6.63, 0], [-0.06, 0, 6.75]], "born_charges_e": [{"site": "Ag", "mean": 1.09, "tensor": [[0.99, 0.07, -0.1], [0.01, 1.18, 0.07], [-0.1, -0.06, 1.1]]}, {"site": "Ga", "mean": 2.76, "tensor": [[2.8, 0.1, 0.08], [-0.11, 2.7, 0.22], [0.07, -0.25, 2.79]]}, {"site": "Se", "mean": -1.71, "tensor": [[-1.18, 0, -0.18], [0, -1.5, 0], [-0.28, 0, -2.45]]}, {"site": "S1", "mean": -2.0, "tensor": [[-2.69, 0, 0.47], [0, -1.74, 0], [0.55, 0, -1.57]]}, {"site": "S2", "mean": -2.0, "tensor": [[-1.86, 0.62, -0.12], [0.74, -2.25, 0.37], [-0.1, 0.39, -1.88]]}], "infrared_active_frequencies_cm-1": [26, 37, 56, 62, 92, 92, 139, 150, 156, 182, 211, 215, 229, 235, 244, 296, 314, 320, 349, 350, 353], "permittivity_that_each_adds": [0.06, 0.01, 0.01, 0.0, 0.04, 0.09, 0.1, 0.26, 0.05, 0.0, 0.55, 0.15, 0.06, 0.04, 0.21, 0.18, 0.37, 0.15, 0.18, 0.25, 0.11], "other_optical_frequencies_cm-1": [], "highest_polar_longitudinal_frequency_cm-1": 381}, "ground_state": {"method": "r²SCAN", "program": "dft", "energy_above_hull_meV_per_atom": 3, "magnetic_order": "none"}, "notes_on_the_results": {"notes": ["Of the 2.87 that the ions add to the mean permittivity, 0.55 comes from the vibration at 211 cm⁻¹ (kinetic energy 78% S and 12% Ga), 0.37 from that at 314 cm⁻¹ (64% S and 35% Ga) and 0.26 from that at 150 cm⁻¹ (72% Se and 18% Ag). The lowest vibration that adds 0.1 or more is at 139 cm⁻¹ (47% Ga, 29% Se and 19% Ag), and adds 0.10. The polar vibrations' mean frequency, weighted by what each adds and taken over inverse squares, is 205 cm⁻¹. That leaves out those under 92 cm⁻¹, which together add only 0.09.", "The lowest optical vibration's kinetic energy is 77% Ag, and the highest one's 88% S and 12% Ga."]}, "run_times": {"this_property": ["r²SCAN DFPT Γ-point phonons, permittivity and Born charges with their ground state (8 atoms, 128 k-points, 480-point k-mesh for the field's response in a reduced basis): 7.3 min on 16 vCPUs (AMD EPYC)."]}}